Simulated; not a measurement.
{"formula": "La5HgTe4", "space_group": "I4/m", "property": "electric field gradients and quadrupole couplings", "method": {"name": "r²SCAN+rVV10", "program": "dft", "known_error": "These runs use's own PAW data, which differ from the ground state's."}, "notes": ["The gradients are for atoms at rest. Vzz is the tensor's principal value of largest size. A coupling is the size of eQVzz/h, for the isotope's tabulated quadrupole moment Q (Stone, IAEA, INDC(NDS)-0833, 2021). A site's number counts its element's sites in the structure's order.", "Spin–orbit coupling is left out, which can move the gradients at and beside Hg and Te. In our tests it moved some heavy elements' by next to nothing, and Bi's in Bi₂Se₃ by over half.", "We haven't compared a gradient at Hg with measurement, so the known error doesn't cover it."], "caution": "Some of these results are doubtful; see the notes after them.", "structure": {"cell": {"a": 10.202, "c": 6.459}, "sites": [["La", "2a", 0, 0, 0], ["La", "8h", 0.2055, 0.4006, 0], ["Hg", "2b", 0, 0, 0.5], ["Te", "8h", 0.0968, 0.6976, 0]], "relaxed_in": "r²SCAN+rVV10", "starting_structure": "a calculated one from the Alexandria database"}, "values": {"sites": {"La1": {"Vzz_1e21_V_per_m2": -5.65, "asymmetry": 0.0, "isotope": "139La", "quadrupole_coupling_size_MHz": 28.2, "highest_NQR_line_MHz": 6.03}, "La2": {"Vzz_1e21_V_per_m2": -3.41, "asymmetry": 0.08, "isotope": "139La", "quadrupole_coupling_size_MHz": 17.0, "highest_NQR_line_MHz": 3.64}, "Hg": {"Vzz_1e21_V_per_m2": -6.01, "asymmetry": 0.0, "Vzz_axis": "along c (towards a neighbouring La)", "isotope": "201Hg", "quadrupole_coupling_size_MHz": 56.3, "highest_NQR_line_MHz": 28.1}, "Te": {"Vzz_1e21_V_per_m2": 3.16, "asymmetry": 0.7}}}, "ground_state": {"method": "r²SCAN+rVV10", "program": "dft", "energy_above_hull_meV_per_atom": 0, "magnetic_order": "none"}, "notes_on_the_results": {"notes": ["At La1, La2 and Te, a coarser mesh of k-points may change the gradient by up to a quarter, or by 0.04 × 10²¹ V/m² where it is small."]}, "run_times": {"this_property": ["r²SCAN+rVV10 single point with electric field gradients (10 atoms, 1,215 k-points): 98 s on 4 vCPUs (Intel Xeon).", "r²SCAN+rVV10 single point with electric field gradients on a coarser k-mesh as a check (10 atoms, 640 k-points): 1.8 min on 4 vCPUs (Intel Xeon).", "Together these used 14 vCPU-minutes."]}}